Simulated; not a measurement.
{"compound": "Ga(thf)Cl3", "formula": "C4H8Cl3GaO", "g_per_mol": 248.2, "ligands_with_charges_guessed_from_their_bond_lengths": {"thf": "C1CCOC1, bound by 1 O", "Cl": "[Cl-], bound by 1 Cl"}, "crystal": "The start is a measured structure (at 173 K, Scholz et al., 2002, doi:10.1107/S1600536802016100; COD 2201346). As it's used here, it's in P2_1/m and is made of molecules, with 2 C4H8Cl3GaO in a primitive cell.", "method": "Plane-wave PAW DFT in VASP 6.6.1, at 520 eV, without spin–orbit coupling. rev-vdW-DF2 relaxed the crystal, with its cell and in its starting symmetry unless a mode at Γ proved clearly unstable, and the free molecule. r²SCAN-D4, r²SCAN+rVV10 and, in all but the dearest crystals, PBE0-D4 are single points on those structures. The compound is taken to stay this crystal and to evaporate whole: melting, other crystal forms, the loss of a ligand and decomposition weren't calculated, so a value doesn't show that it can be sublimed. Each molecule is in a cube that keeps it over 9 Å from its images, with a dipole correction. The crystal's k-mesh is 3×3×2 for its energies, in a primitive cell of 6.1×6.9×10.6 Å. PBE0's exact exchange is cut off at 7 Å in both phases. No larger or smaller molecule was tried in the vapour. Every method shares rev-vdW-DF2's harmonic vibrations. The crystal has no thermal expansion or disorder, which overstates the entropy of sublimation and the pressure. The gas is ideal, with one conformer and any mirror image. Above its melting point the real pressure is the liquid's, which is lower. The vibrations come from finite differences, of 0.015 Å in the gas and 0.015 Å in the crystal, in a cell of 136 atoms at one k-point, with Phonopy and no dipole–dipole correction. Imaginary modes count as real, and none as under 8 cm⁻¹. By our own approximation, each group that can turn has a weak further spring, so that its entropy tends to a free rotor's and doesn't grow without limit.", "known_errors": ["In a check against measurements, rev-vdW-DF2 met our marks for enthalpies and temperatures, but missed our mark for changes between like compounds. They're mostly halides, carbonyls, cyclopentadienyls and β-diketonates, with no amide or alkoxide. Some vibrations, single points and gases' shapes were redone after its first scores.", "On 69 measured crystals the enthalpy's mean error was 13% in rev-vdW-DF2, 13% in r²SCAN-D4, 19% in r²SCAN+rVV10 and 11% in PBE0-D4, with biases of +8%, +3%, +17% and +3%. Part of that is the measurements', as two of one compound differ by 13% on average, in the 39 that have several. In rev-vdW-DF2 the change between 92 like pairs was off by 14 kJ/mol (81% of its mean size), with the right sign in 40 of the 53 changes of 10 kJ/mol or more.", "On 29, the kelvins at which a measured pressure is reached were off by 8%, 12%, 8% and 12%, in that order of methods, and the pressures by a mean 1.0, 1.6, 1.0 and 1.7 powers of ten. For the 16 metal-organics, hypothetical packings included, log10 of the calculated pressure over the measured one averaged +1.2, +1.9, +0.1 and +2.4, and 9 M(acac)3's entropies of sublimation were 12 to 20% too high, which r²SCAN+rVV10's high enthalpies offset.", "Hypothetical packings were off by 24% in 25 enthalpies and 15% in 6 temperatures, in rev-vdW-DF2. The worst temperature, ZrBr4's, was off by -44%.", "A second DFT program, our DFT code, repeated 44 early crystals' static energies on the same structures. It differed by a mean 1.5% in r²SCAN+rVV10, but was always lower in rev-vdW-DF2: by 4 to 7% for compounds with carbon, and by up to 18% for halides.", "In small crystals, 680 eV (six tested) or finer grids (five) moved the static energies by 0.6% at most. Another 3 Å on the least vacuum and the mesh's least repeat (eleven) moved them by up to 0.3%, or 2% in SbI3. A larger cell for the vibrations moved six crystals' entropies by up to 1.6%, and their lowest optical modes by up to 7%, but in 39 whose first cell had forces of over 0.04 eV/Å it moved the entropy by up to 6%, and in 17 of those a low mode by 10 to 58%. ", "For a random 30 early molecules of over 35 atoms, a longer search of the gas's shapes, from another seed, gained at most 0.6 kJ/mol (0.3% of the static energy). "], "spin": {"net_unpaired_electrons": "0", "about": "No other spin of the crystal's own molecule was calculated."}, "sublimation": [{"change": "Ga(thf)Cl3, crystal → Ga(thf)Cl3, gas", "static_energy_kJ_per_mol": {"rev-vdW-DF2": 94.7, "r²SCAN-D4": 88.6, "r²SCAN+rVV10": 96.9, "PBE0-D4": 94.1, "range": "8.3 kJ/mol, 9% of their mean size"}, "enthalpy_at_298_K_kJ_per_mol": {"rev-vdW-DF2": 89.6, "r²SCAN-D4": 83.5, "r²SCAN+rVV10": 91.7, "PBE0-D4": 88.9, "range": "8.2 kJ/mol, 9% of their mean size"}, "entropy_at_298_K_and_1_bar_J_per_mol_K": 192, "zero_point_change_kJ_per_mol": -2.1}], "vapour_pressure_over_the_crystal": {"°C": [25, 50, 100, 150], "log10_Pa": {"r²SCAN-D4": [0.4, 1.5, 3.3, 4.7], "r²SCAN+rVV10": [-1.0, 0.2, 2.2, 3.7], "PBE0-D4": [-0.5, 2.6, 4.0]}, "K_at_which_it_is_133_Pa_(1_Torr)": {"rev-vdW-DF2": 363, "r²SCAN-D4": 338, "r²SCAN+rVV10": 372, "PBE0-D4": 360, "range": "34 K, 9% of their mean size"}}, "parts_of_the_first_static_energy_kJ_per_mol": {"parting_the_rigid_molecules_in_rev-vdW-DF2": 104.0, "their_relaxing_in_the_gas_in_rev-vdW-DF2": -9.2, "the_D4_term_of_r²SCAN-D4": 44.0, "the_D4_term_of_PBE0-D4": 80.9}, "in_rev-vdW-DF2": {"mean_bonds_Å": {"measured": {"Ga–Cl": 2.139, "Ga–O": 1.919}, "relaxed_crystal": {"Ga–Cl": 2.166, "Ga–O": 1.968}, "gas": {"Ga–Cl": 2.156, "Ga–O": 2.027}}, "crystal": {"density_g_per_cm3": 1.894, "short_contacts_between_molecules_Å": {"Cl···H": 2.83, "Cl···O": 3.18, "C···H": 3.09, "Ga···C": 3.99}, "lowest_optical_modes_at_Γ_cm-1": "20 25 30 36 40 43 51 52 65 66 69 80", "space_group": "P2_1/m", "hall_symbol": "-P 2yb", "cell_Å_and_degrees": [6.122, 10.575, 6.926, 90.0, 103.936, 90.0], "fractional_sites": "Ga 0.9203 0.7500 0.1006; Cl 0.2314 0.7500 0.0040; Cl 0.8540 0.5779 0.2464; O 0.6817 0.7500 0.8527; C 0.6455 0.8618 0.7205; C 0.4463 0.8235 0.5525; H 0.6150 0.9418 0.8117; H 0.8006 0.8775 0.6693; H 0.2881 0.8597 0.5797; H 0.4659 0.8615 0.4099"}, "gas": {"Ga(thf)Cl3": {"search": "The learned potential OrbMol-v2 relaxed 16 shaken starts, with any groups turned, and no other isomer tried. DFT relaxed the shape that it has in the crystal's start, and the potential's lowest. The second ended lower, by 4.4 kJ/mol.", "ligand_atoms_at_bonding_distance": "Ga has 3 Cl and 1 O", "dipole_D": 6.92, "symmetry_within_0.3_Å": {"symmetry_number": 1, "is_chiral": true}, "lowest_modes_cm-1": "33 39 76 92 116 120 131 191 198 264 285 340", "structure_Å": "Ga -0.392 0.510 -0.372; Cl 0.907 1.593 -1.700; Cl -1.560 1.623 1.050; Cl -1.333 -1.256 -1.206; O 0.953 -0.390 0.847; C 0.433 -1.081 2.051; C 2.010 -1.218 0.214; C 1.482 -2.137 2.349; C 1.941 -2.549 0.944; H 0.305 -0.312 2.822; H -0.542 -1.523 1.791; H 2.958 -0.685 0.375; H 1.792 -1.276 -0.860; H 2.318 -1.703 2.921; H 1.062 -2.972 2.926; H 2.910 -3.066 0.941; H 1.192 -3.204 0.471"}}}, "run_times": ["r²SCAN single point on a molecule, to choose its spin, in VASP (17 atoms): 55 s on 16 vCPUs (AMD EPYC).", "rev-vdW-DF2 relaxation of a crystal and its cell in VASP (34 atoms): 151 s on 16 vCPUs (Intel Xeon).", "rev-vdW-DF2 force constants of a crystal by finite differences in VASP (136 atoms): 3,777 s on 16 vCPUs (AMD EPYC).", "phonons and free energies from the force constants, in Phonopy (34 atoms): 3 s on 4 vCPUs (AMD EPYC).", "single points on a crystal, up to r²SCAN+rVV10, in VASP (34 atoms): 177 s on 16 vCPUs (Intel Xeon).", "single points on a crystal, up to PBE0, in VASP (34 atoms): 1,295 s on 16 vCPUs (AMD EPYC).", "rev-vdW-DF2 single point on a molecule in its crystal's shape, in VASP (17 atoms): 76 s on 16 vCPUs (AMD EPYC).", "a search of a molecule's shapes, with the learned potential OrbMol-v2 (17 atoms): 18 s on 8 vCPUs (AMD EPYC).", "rev-vdW-DF2 relaxation of a molecule in VASP, 2 runs (17 atoms): 158 to 446 s each on 16 vCPUs (AMD EPYC, Intel Xeon).", "rev-vdW-DF2 force constants of a molecule by finite differences in VASP, 2 runs (17 atoms): 1,346 to 1,374 s each on 16 vCPUs (AMD EPYC, Intel Xeon).", "single points on a molecule, up to r²SCAN+rVV10, in VASP (17 atoms): 213 s on 16 vCPUs (AMD EPYC).", "single points on a molecule, up to PBE0, in VASP (17 atoms): 92 s on 16 vCPUs (AMD EPYC)."]}